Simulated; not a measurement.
{"formula": "Sc4SiN2S", "space_group": "P-6m2", "property": "electric field gradients and quadrupole couplings", "method": {"name": "r²SCAN", "program": "dft", "known_error": "In our tests on 74 crystals, 83 quadrupole couplings of various elements lay typically 10% from the measured ones, and within 25% four times in five, though small ones can be far off."}, "notes": ["The gradients are for atoms at rest. Vzz is the tensor's principal value of largest size. A coupling is the size of eQVzz/h, for the isotope's tabulated quadrupole moment Q (Stone, IAEA, INDC(NDS)-0833, 2021). A site's number counts its element's sites in the structure's order."], "caution": "Some of these results are doubtful; see the notes after them.", "values": {"sites": {"Sc1": {"Vzz_1e21_V_per_m2": -0.08, "asymmetry": 0.0, "Vzz_axis": "along c", "isotope": "45Sc", "quadrupole_coupling_size_MHz": 0.42, "highest_NQR_line_MHz": 0.09}, "Sc2": {"Vzz_1e21_V_per_m2": -0.04}, "Si": {"Vzz_1e21_V_per_m2": -9.28, "asymmetry": 0.0}, "N": {"Vzz_1e21_V_per_m2": 0.16, "asymmetry": 0.0, "isotope": "14N", "quadrupole_coupling_size_MHz": 0.081, "highest_NQR_line_MHz": 0.061}, "S": {"Vzz_1e21_V_per_m2": 3.52, "asymmetry": 0.0, "isotope": "33S", "quadrupole_coupling_size_MHz": 5.91, "highest_NQR_line_MHz": 2.96}}}, "structure": {"cell": {"a": 3.297, "c": 12.521}, "sites": [["Sc", "2g", 0, 0, 0.3589], ["Sc", "2h", "1/3", "2/3", 0.1658], ["Si", "1a", 0, 0, 0], ["N", "2i", "2/3", "1/3", 0.2651], ["S", "1d", "1/3", "2/3", 0.5]], "relaxed_in": "r²SCAN", "starting_structure": "a calculated one from the Open Quantum Materials Database"}, "ground_state": {"method": "r²SCAN", "program": "dft", "energy_above_hull_meV_per_atom": 117, "magnetic_order": "none"}, "notes_on_the_results": {"notes": ["At Sc1, a coarser mesh of k-points changes the gradient by 12%.", "At Sc2, a coarser mesh of k-points changes the gradient by 18%.", "At Si, N and S, a coarser mesh of k-points may change the gradient by up to a quarter, or by 0.04 × 10²¹ V/m² where it is small.", "At Sc2 the asymmetry comes out as 0.00, with Vzz along c, and 45Sc's coupling and highest NQR line as 0.193 and 0.041 MHz. Only Vzz is given as a value, and it shows only that the gradient is near zero, since in a metal so small a one may be mostly the k-mesh's noise."]}, "run_times": {"this_property": ["r²SCAN single point with electric field gradients (8 atoms, 4,375 k-points): 16 s on 16 vCPUs (Intel Xeon).", "r²SCAN single point with electric field gradients (8 atoms, 1,805 k-points): 31 s on 4 vCPUs (Intel Xeon).", "Together these used 6.3 vCPU-minutes."]}}